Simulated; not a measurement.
{"formula": "Li2MnSnS4", "space_group": "Pc", "property": "lattice thermal conductivity", "of": {"temperature_K": 300}, "method": {"name": "the phonons' Boltzmann equation with three-phonon, four-phonon and isotope scattering but none by spins, and wave-like tunnelling between branches, on forces from r²SCAN", "program": "The DFT code, phono3py 4.13 and FourPhonon 1.3, with our own scripts for the force constants", "known_error": "In our test of r²SCAN near 300 K on 44 crystals that are bonded in three dimensions, it lay typically 13% above single crystals' measured values and 50% above polycrystals', and one in ten was off by a factor of 2. None of those was a metal or a magnet, or held hydrogen."}, "notes": ["The crystal is taken as perfectly ordered, and any mixing of its elements on one kind of site, as in a solid solution, would usually lower the conductivity, and greatly if their masses differ widely.", "The conductivity is a mean over directions, for the perfect lattice as it is at 0 K, whether or not that survives to this temperature.", "The force constants were fitted to the forces in 70 randomly displaced supercells, with Born charges found by perturbation theory with PBEsol+U, on the crystal as relaxed in that, with a U of 3.9 eV on Mn.", "The forces are those of the antiferromagnetic state that was calculated, at 0 K. Heat that the spins carry is left out, and so is their scattering of phonons. That scattering would lower the lattice's part, above all where the spins are disordered. In our test at 300 K, MnF₂, MnO and MnTe, and NiO and Fe₂O₃ with a U, came out at 0.7 to 1.4 times their measured conductivities, but Cr₂O₃ at 3.4 times.", "The strongest bonds set the cubic forces' share, which says little of a loosely held atom.", "The carriers' medians are weighted by the heat that each mode carries, and that of the free path needn't be the product of the other two. These medians follow whichever modes still carry the heat, so more scattering can raise them.", "Branches are counted from the lowest at each wavevector.", "The phonons' mesh has 405 wavevectors, and a listed mode's share of the heat is that of all its equivalent wavevectors together. The modes nearest Γ also stand for the longer waves that the mesh misses, so their shares, and those of the lowest frequencies, depend on the mesh.", "Tunnelling between branches is in the conductivity, and is left out of the shares of the heat and of the medians.", "An element's sites are numbered in the order in which the structure lists them.", "The heat capacity and the diffusivity too are the vibrations' alone.", "Wavevectors q are in the reciprocal axes of the conventional cell.", "The values leave out spin–orbit coupling.", "The remaining notes are on the crystal's structure and ground state.", "r²SCAN can choose the wrong magnetic order, or give one to a crystal that really has none."], "caution": "The crystal's structure or ground state is in some doubt; see the notes after the results.", "values": {"conductivity_W_per_m_K": 6.8, "conductivity_by_axis_W_per_m_K": {"a": 8.0, "b": 6.2, "c": 7.0}, "principal_conductivities_W_per_m_K": [6.2, 6.2, 8.0], "isotopically_pure_conductivity_W_per_m_K": 6.9, "conductivity_in_100_nm_grains_W_per_m_K": 3.5, "conductivity_by_axis_within_one_100_nm_grain_W_per_m_K": {"a": 4.2, "b": 3.1, "c": 3.6}, "frequency_below_which_heat_is_carried_in_100_nm_grains_cm-1": {"50%": 52, "90%": 116}, "percent_of_heat_by_the_lowest_three_branches_in_100_nm_grains": 66, "lattice_thermal_diffusivity_mm2_per_s": 4.1, "isochoric_heat_capacity_MJ_per_m3_K": 1.66, "heat_carriers": {"median_free_path_nm": 96, "median_speed_km_per_s": 2.1, "median_lifetime_ps": 40, "percent_of_heat_capacity_that_carries_half_the_heat": 1.0}, "frequency_below_which_heat_is_carried_cm-1": {"50%": 39, "90%": 92}, "percent_of_heat_by_frequency_cm-1": {"0 to 20": 14, "20 to 40": 39, "40 to 60": 27, "60 to 80": 8, "80 to 100": 4, "100 to 120": 4, "over 120": 5}, "percent_of_heat_by_branch": {"1": 32, "2": 31, "3": 18, "4": 3, "5": 2, "6": 1, "7 to 48": 13}, "modes_that_carry_the_most_heat": [{"branch": 2, "at": "q = (1/9, 1/9, −1/5)", "equivalent_wavevectors": 4, "frequency_cm-1": 22, "speed_km_per_s": 2.7, "lifetime_ps": 110, "percent_of_heat": 2.2}, {"branch": 2, "at": "q = (0, 1/9, 0)", "equivalent_wavevectors": 2, "frequency_cm-1": 13, "speed_km_per_s": 2.4, "lifetime_ps": 280, "percent_of_heat": 2.0}, {"branch": 1, "at": "q = (1/9, 0, −1/5)", "equivalent_wavevectors": 2, "frequency_cm-1": 15, "speed_km_per_s": 2.2, "lifetime_ps": 240, "percent_of_heat": 2.0}, {"branch": 3, "at": "q = (0, 1/9, 0)", "equivalent_wavevectors": 2, "frequency_cm-1": 25, "speed_km_per_s": 4.4, "lifetime_ps": 79, "percent_of_heat": 1.9}, {"branch": 3, "at": "q = (1/9, 0, −1/5)", "equivalent_wavevectors": 2, "frequency_cm-1": 31, "speed_km_per_s": 4.4, "lifetime_ps": 59, "percent_of_heat": 1.9}, {"branch": 3, "at": "q = (1/9, 0, 0)", "equivalent_wavevectors": 2, "frequency_cm-1": 32, "speed_km_per_s": 4.2, "lifetime_ps": 58, "percent_of_heat": 1.8}, {"branch": 2, "at": "q = (1/9, 1/9, 0)", "equivalent_wavevectors": 4, "frequency_cm-1": 23, "speed_km_per_s": 2.6, "lifetime_ps": 96, "percent_of_heat": 1.8}, {"branch": 3, "at": "q = (1/9, 1/9, 0)", "equivalent_wavevectors": 4, "frequency_cm-1": 40, "speed_km_per_s": 4.0, "lifetime_ps": 38, "percent_of_heat": 1.7}], "heat_capacity_weighted_anharmonic_linewidth_percent_of_frequency": 1.3, "cubic_forces_at_classical_thermal_displacements_percent_of_harmonic": 22, "four_phonon_percent_of_heat_carrying_phonons_scattering": 12, "tunnelling_percent_of_conductivity": 2}, "structure": {"cell": {"a": 6.451, "b": 6.847, "c": 10.274, "beta": 128.74}, "sites": [["Li", "2a", 0, 0.1607, 0], ["Li", "2a", 0.2514, 0.332, 0.7531], ["Mn", "2a", 0.7458, 0.3294, 0.2491], ["Sn", "2a", 0.4971, 0.1702, 0.5012], ["S", "2a", 0.1221, 0.1771, 0.4997], ["S", "2a", 0.3752, 0.3303, 0.2537], ["S", "2a", 0.6216, 0.1611, 1.0027], ["S", "2a", 0.8648, 0.3363, 0.7467]], "relaxed_in": "r²SCAN", "starting_structure": "a calculated one from the Materials Project"}, "ground_state": {"method": "r²SCAN", "program": "dft", "energy_above_hull_meV_per_atom": 0, "magnetic_order": "antiferromagnetic"}, "notes_on_the_results": {"notes": ["The direction of the lowest principal value lies along b.", "The conductivity would be 14% higher without four-phonon scattering, and unchanged in the relaxation-time approximation.", "Our own correction for the longest sound waves, which phono3py's mesh samples poorly, gives 14% of the conductivity.", "The grains' walls are taken to scatter every phonon. The conductivity in grains includes 0.12 W/(m K) of tunnelling, which was calculated again with the walls' scattering added to the modes' widths. The values by axis within one grain include tunnelling.", "By the fitted force constants, the lowest optical mode at Γ is 62 cm⁻¹, with 60% of its kinetic energy on Sn and 35% on S (17% on S4 and 16% on S2); and the lowest mode of the waves that double the cell, at q = (0, 1/2, 0), is 45 cm⁻¹, with 48% of its kinetic energy on Sn, 36% on S (12% on S2) and 13% on Mn. A mode can be low because its atoms are heavy, so these shares needn't show which atom is held most loosely.", "A separate calculation of its harmonic spectrum, by frozen waves, found no imaginary mode at its own wavevectors.", "The remaining notes are on the crystal's structure and ground state.", "Without a U, the gap in r²SCAN of a compound with moments on an open d shell can be several times too narrow."]}, "run_times": {"this_property": ["Drawing of randomly displaced supercells: 3 s on 4 vCPUs (AMD EPYC).", "r²SCAN single point, 74 runs (spin-polarised): from 20 s (96 atoms, 2 k-points) to 3.4 min (160 atoms, 12 k-points) on 16 vCPUs (AMD EPYC), summing to 57 min.", "PBEsol+U single point (32 atoms, 16 k-points, spin-polarised): 37 s on 4 vCPUs (AMD EPYC).", "PBEsol+U single point (32 atoms, 60 k-points, spin-polarised): 23 s on 16 vCPUs (AMD EPYC).", "PBEsol+U relaxation (32 atoms, 16 k-points, spin-polarised, 5 steps): 22 s on 16 vCPUs (AMD EPYC).", "PBEsol+U single point with band energies, 2 runs (32 atoms, 60 k-points, spin-polarised): 27 s (bands at 5 k-points) and 90 s (bands at 52 k-points) on 16 vCPUs (AMD EPYC).", "PBEsol+U DFPT permittivity and Born charges with their ground state (32 atoms, 3×3×3 k-mesh, further k-points of its own for the field's response, spin-polarised): 97 s on 16 vCPUs (AMD EPYC).", "phono3py and FourPhonon, phonon Boltzmann transport with three-phonon scattering and randomly sampled four-phonon processes, after a fit of force constants to given forces (16 atoms, 405 three-phonon q-points): 11 min on 16 vCPUs (AMD EPYC).", "Together these used 19 vCPU-hours."]}}